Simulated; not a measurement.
{"formula": "SrS", "space_group": "Fm-3m", "property": "point defect", "of": {"defect": "interstitial Li"}, "method": {"name": "HSE06 supercell at one k-point, with the atoms held where r²SCAN+rVV10 left them after a search in PBEsol, and corrected for its size", "program": "VASP 6.6.1, with our DFT code for the band gap and the permittivities, and pydefect 0.10.1 for the correction", "known_error": "This sort of defect wasn't checked systematically, but donors' levels deeper than 0.1 eV were 0.3 eV from measured ones on average, and anion vacancies' 0.5 eV."}, "notes": ["Charges from +1 to −1 were calculated, in a supercell of 54 atoms whose images lie 12.8 Å apart. There, at one mean-value k-point, away from Γ, VASP relaxed four defect structures with PBEsol, and then, with r²SCAN+rVV10, the best at each charge that the defect held. A relaxation stops, often at its first step in the second functional, once it is predicted to gain under 4 meV more in the first or 8 meV in the second, and that gain is counted. One that runs out of steps may have up to 50 meV left. The size correction (after Kumagai and Oba) uses a static permittivity of 10.2.", "Only its likeliest places were calculated, so a lower one may have been missed. Only the nearest neighbours are listed, so longer bonds may be left out.", "The remaining notes are on the crystal's structure and ground state.", "The gap in r²SCAN+rVV10 is typically 20 to 30% too narrow, by our tests."], "caution": "Some of these results are doubtful; see the notes after them.", "values": {"host_band_gap_eV": 3.45, "stable_charges": [1, 0], "transition_levels": [{"charges": "+1/0", "above_valence_band_eV": 3.39, "below_conduction_band_eV": 0.05, "kind": "shallow donor"}]}, "structure": {"cell": {"a": 6.016}, "sites": [["Sr", "4a", 0, 0, 0], ["S", "4b", 0.5, 0.5, 0.5]], "relaxed_in": "r²SCAN+rVV10", "starting_structure": "a measured one from the Crystallography Open Database"}, "ground_state": {"method": "r²SCAN+rVV10", "program": "our DFT code", "energy_above_hull_meV_per_atom": 0, "magnetic_order": "none"}, "notes_on_the_results": {"notes": ["VASP then ran HSE06 on two of the defect's structures and on the perfect cell, with the atoms held. Those are the states that were stable in r²SCAN or might become so, and the hybrid hasn't tested any other charge. The valence-band top is the perfect cell's highest level, moved by r²SCAN's step from its k-point to the true top, and the gap of 3.4 eV is HSE06's by our DFT code.", "As the Fermi level rises through the gap, the defect's charge goes from +1 to 0. (+1/0) is shallow: no deeper state of its electron was found, and a hydrogen-like model with a calculated band mass of 0.41 free-electron masses binds it by roughly 0.053 eV. No negative state was found to be stable in the gap.", "Counting from the valence-band top, the study from r²SCAN+rVV10's energies, in the same gap, has (+1/0) shallow, about 0.053 eV from the conduction-band bottom by a hydrogen-like model.", "At a charge of +1, it has 4 S at 2.44 to 2.48 Å and 4 Sr at 2.83 Å.", "In HSE06 some of the charge is in a band at a charge of 0, so that state is left out.", "These further numbers aren't settled. A state at a charge of 0 isn't counted, since some of the charge is in a band. If it is counted, then by HSE06's own states, at +1 and 0, (+1/0) lies 0.09 eV inside the conduction band. The energy of so spread an electron depends on the cell. At its one k-point, the perfect crystal's lowest empty level lies 0.40 eV above the conduction-band bottom, and the electron gains up to 0.09 eV by exchange with itself.", "A shallow level's depth isn't the hybrid's own, since the model takes its mass and permittivity from the study in r²SCAN. HSE06 often makes so wide a gap too narrow, by a few tenths of an eV or, in the widest, by over 2 eV, so levels may lie further from one edge or both than is given, and one just inside the true gap may be missed."]}, "run_times": {"this_property": ["Our DFT code, r²SCAN single point, 2 runs (2 atoms): 4 s (9×9×9 k-mesh) and 6 s (6×6×6 k-mesh) on 4 vCPUs (AMD EPYC).", "Our DFT code, r²SCAN single point with band energies, 3 runs (2 atoms): from 4 s (6×6×6 k-mesh, bands at 46 k-points) to 4 s (7×7×7 k-mesh, bands at 4 k-points) on 4 vCPUs (AMD EPYC), summing to 12 s.", "Our DFT code, HSE06 single point (2 atoms, 6×6×6 k-mesh): 4 s on 16 vCPUs (AMD EPYC).", "Our DFT code, r²SCAN DFPT Γ-point phonons, permittivity and Born charges with their ground state (2 atoms, 6×6×6 k-mesh, further k-points of its own for the field's response): 7 s on 4 vCPUs (AMD EPYC).", "pydefect, finite-size charge corrections, 5 runs: 2 to 3 s each on 4 vCPUs, summing to 11 s.", "Its runs, timed or not, include those on the perfect crystal, and the semilocal search for the defect's structures."]}}